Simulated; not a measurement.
{"formula": "Y4GeO8", "space_group": "Pnma", "property": "surface energy and band edges", "of": {"face": "(0 1 0)", "termination": "half a plane of O, with half a plane of Y at 0.14 Å, half a plane of Y at 0.23 Å, half a plane of O at 0.37 Å and O at 0.58 Å beneath it as cut"}, "method": {"name": "r²SCAN on a slab, with HSE06 for the band edges that are marked so", "program": "dft", "known_error": "In our tests on ten faces, ionisation energies were on average 0.4 eV off in HSE06 and 0.8 in r²SCAN, and up to 1.1 and 1.7 too low (MgO), and seven faces' affinities 0.3 and 0.4 eV off on average, and up to 0.9 and 1.2; the surface energy is untested."}, "notes": ["The band edges are the crystal's own, and leave out the face's states in the gap.", "The cut isn't flat, but goes round some atoms.", "The cut breaks 18.2 Y–O (2.23 to 2.99 Å) bonds per nm², for the two new faces together.", "The slab is bare and stoichiometric. A learned potential (PET-OMat) chose its cut and starting positions, from which r²SCAN relaxed it, with its middle held. A reconstruction may have been missed.", "The remaining notes are on the crystal's structure and ground state.", "The gap in r²SCAN is typically 20 to 30% too narrow, by our tests."], "structure": {"cell": {"a": 18.201, "b": 7.098, "c": 5.438}, "sites": [["Y", "4c", 0.0202, 0.25, 0.0251], ["Y", "4c", 0.2157, 0.25, 0.0289], ["Y", "8d", 0.0975, 0.0067, 0.531], ["Ge", "4c", 0.3205, 0.25, 0.491], ["O", "4c", 0.1215, 0.25, 0.2767], ["O", "4c", 0.1214, 0.25, 0.7764], ["O", "4c", 0.3356, 0.25, 0.8132], ["O", "4c", 0.4016, 0.25, 0.3114], ["O", "8d", 0.0095, 0.5258, 0.2575], ["O", "8d", 0.2261, 0.5557, 0.8645]], "relaxed_in": "r²SCAN", "starting_structure": "a guess, made by putting other elements into another crystal's structure, and relaxing or resizing it with learned potentials", "slab": {"atoms": 156, "thickness_A": 21.3, "surface_cell": {"a": 5.44, "b": 18.2, "gamma": 90.0}}}, "values": {"surface_energy_J_per_m2": 1.29, "ionisation_energy_eV": 4.98, "electron_affinity_eV": 0.97, "ionisation_energy_hse06_eV": 5.64, "electron_affinity_hse06_eV": 0.64, "gap_at_face_eV": 2.89, "filled_surface_states_above_valence_top_eV": 0.55, "empty_surface_states_below_conduction_bottom_eV": 0.57, "tensile_surface_stress_averaged_over_directions_N_per_m": 0.9, "outer_atoms_move_out_from_slab_middle_A": {"O": 0.04}}, "ground_state": {"method": "r²SCAN", "program": "dft", "energy_above_hull_meV_per_atom": 0, "magnetic_order": "none"}, "notes_on_the_results": {"notes": ["Another cut of this face gives 1.32 J/m²."]}, "run_times": {"this_property": ["The learned potential PET-OMat, first guess at the structure, which DFT may not use (52 atoms): 17 s on 4 vCPUs (AMD EPYC).", "The learned potential PET-OMat, screening and relaxations of candidate slabs, 4 runs: from 3.4 min (at most 128 atoms, 1 face) to 15 min (at most 200 atoms, 6 faces) on 16 vCPUs (AMD EPYC), summing to 30 min.", "r²SCAN relaxation in a fixed cell, 10 runs (cell with vacuum): from 23 s (52 atoms, 9 k-points, 6 steps) to 99 s (156 atoms, 3 k-points, 8 steps) on 16 vCPUs (AMD EPYC), summing to 9.7 min.", "r²SCAN single point, 17 runs: from 13 s (52 atoms, 24 k-points) to 2.9 min (156 atoms, 8 k-points, cell with vacuum) on 16 vCPUs (AMD EPYC), summing to 15 min.", "r²SCAN single point (52 atoms, 6 k-points, cell with vacuum): 21 s on 4 vCPUs (AMD EPYC).", "r²SCAN single point with band energies, 5 runs (cell with vacuum): from 94 s (104 atoms, 12 k-points, bands at 22 k-points) to 4.8 min (156 atoms, 8 k-points, bands at 13 k-points) on 16 vCPUs (AMD EPYC), summing to 18 min.", "r²SCAN single point with band energies, 2 runs (52 atoms, 12 k-points, bands at 1 k-point): 27 to 28 s each on 4 vCPUs (AMD EPYC).", "HSE06 single point with band energies (52 atoms, 12 k-points, bands at 1 k-point): 36 s on 32 vCPUs (AMD EPYC).", "HSE06 single point, 5 runs (cell with vacuum): from 80 s (52 atoms, 6 k-points) to 3.4 min (104 atoms, 3 k-points) on 16 vCPUs (AMD EPYC), summing to 13 min.", "Together these used 23 vCPU-hours.", "These runs were for 5 cuts of its faces together."]}}